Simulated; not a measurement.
{"formula": "ScMgSi", "space_group": "I4/mmm", "property": "optical response and colour of a metal", "method": {"name": "r²SCAN", "program": "dft", "known_error": "In our tests on 21 metals, its reflectance near 633 nm missed the measured one by 4 percentage points in the median, but by 19 to 28 in copper, TiN and AuAl₂, and in an earlier test by 38 in VN."}, "notes": ["The spectrum is that of independent particles, without local fields or spin–orbit coupling. The free electrons' damping isn't calculated, but taken as 0.1 eV. The transitions between bands are smeared by 0.1 eV, and their lifetimes, which would smooth peaks and dips, are left out.", "A reflectance is a flat surface's at normal incidence, and the colour is that of its mirror reflection in daylight. They and ε are means over polarisations. The film is free-standing and has that mean ε, and the sunlight is AM1.5G. The sphere is far smaller than the wavelength, and a value for a range is a mean over photon energy. The dip is the lowest clear local minimum from 390 to 750 nm, and its place is only rough.", "The lowest plasmon is taken as the first energy at which ε₁ rises through zero with an ε₂ under 2, or under 5 if that zero is sharp. The strongest peak of energy loss can lie far higher. Over 8 eV ε₁ often grazes zero, so the plasmon can be many eV wide, and another zero could have counted. Its energy hasn't been tested against measurement."], "structure": {"cell": {"a": 3.983, "c": 14.53}, "sites": [["Sc", "4e", 0, 0, 0.1723], ["Mg", "4c", 0, 0.5, 0], ["Si", "4e", 0, 0, 0.3614]], "relaxed_in": "r²SCAN", "starting_structure": "a guess, made by putting other elements into a structure that a learned potential had relaxed, and scaling its cell"}, "values": {"unscreened_plasma_energy_of_free_electrons_eV": 3.15, "least_unscreened_plasma_energy_over_polarisations_eV": 1.93, "polarisation_of_plasmon_and_onset": "across c", "lowest_plasmon_eV": 14.79, "interband_onset_eV": null, "reflectance_percent": {"450 nm": 46, "550 nm": 51, "633 nm": 49, "650 nm": 48}, "permittivity_at_633_nm": {"ε1": 6.5, "ε2": 19}, "dip_in_reflectance": {"wavelength_nm": 700, "reflectance_percent": 46}, "interband_ε2": {"0.5 eV": 26, "0.75 eV": 27, "1 eV": 25, "1.25 eV": 22, "1.5 eV": 19, "2 eV": 19, "3 eV": 14, "5 eV": 11}, "colour_CIELAB": {"L*": 76, "a*": -2, "b*": 4, "C*": 5}, "sunlight_absorbed_by_an_opaque_piece_percent": 49, "daylight_through_a_10_nm_film_percent": 24, "width_of_hyperbolic_range_eV": 0.0, "absorption_of_a_small_sphere_in_water_um2_per_um3": {"400 to 700 nm": 14, "700 to 1350 nm": 6.2}, "mean_interband_ε2_from_800_to_2500_nm": 24}, "ground_state": {"method": "r²SCAN", "program": "dft", "energy_above_hull_meV_per_atom": 61, "magnetic_order": "none"}, "notes_on_the_results": {"notes": ["The free electrons' plasma energy is 3.15 eV (3.6 across c and 1.9 along c). The plasmon is given for light polarised across c, where the crystal conducts best. That polarisation's ε₁ first rises through zero at 1.35 eV, but with an ε₂ of 16 that is too damped to count as a plasmon. The lowest zero that is sharp, or has little loss, is the plasmon at 14.79 eV.", "For light polarised across c, the ε₂ of the transitions between bands is already over 1 at 0.3 eV, the lowest energy that is looked at, so no onset is given. A clear window, in which it stays under 1 just above the plasmon, is looked for only where the plasmon lies under 5 eV.", "At 633 nm, depending on the polarisation, it reflects 45% across c and 55% along c, a contrast of 9 points by the unrounded values.", "The absorption of a small sphere of it in water has no strong, clear peak between 0.5 and 5 eV, but rises to 50 μm² per μm³ by 5 eV. The sphere's plasmon needs ε₁ near −3.5 and a small ε₂.", "From 2.27 eV to 3.68 eV, ε₁ is negative for one polarisation and positive for another, and that is the widest of several such stretches. But to count as hyperbolic it has to be larger in size than ε₂ in both, and no such range is 0.05 eV wide. Within that stretch it comes nearest at 2.68 eV, where ε is 3.3 + 13i across c and −2.8 + 15i along c."]}, "run_times": {"this_property": ["r²SCAN single point with independent-particle optics (6 atoms, 512 k-points, 71 bands, k·p interpolation between the k-points): 54 s on 4 vCPUs (Intel Xeon)."]}}